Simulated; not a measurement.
{"film": "amorphous InGaZnO₄", "defect": "an oxygen vacancy", "method": "Plane-wave PAW DFT in VASP 6.6.1, with the potentials In_d, Ga_d_GW, Zn, O and H, at 450 eV, in a periodic amorphous cell of about 72 metal atoms, made self-consistent at the one k-point (¼, ¼, ¼). Each run begins with a rough one in PBEsol, which in a charged cell gives a BRMIX warning, as it starts from neutral atoms. Every run is a single point at a structure that r²SCAN relaxed in our DFT code, in a cell that a learned potential had quenched. A defect's structure is a minimum from a search about one site. It needn't be the lowest there, nor its charge the stable one. The cell has one defect for about 100 O, and a uniform background cancels any charge. Its O are matched to the perfect film's by the least movement, which also names any vacant site, and a distance from the defect is from the nearest of that site and its H. r²SCAN and LAK are meta-GGAs, and HSE06 is a screened hybrid. A shift is a core electron's binding energy, as XPS sees it, less its element's mean in the perfect cell. An initial-state shift has no hole, and is that of the depth of r²SCAN's 1s level, for the metals too. A shift with the hole comes from the cost in total energy of taking an electron from one atom's O 1s, In 3d, Ga 2p or Zn 2p shell and out of the cell, while the valence electrons relax, without spin, and the atoms and the other core electrons are held. That cost less the 1s level's depth is set against its mean over eight O, or two atoms of that metal, drawn at random from the perfect cell, and the difference is added to the initial-state shift. A defect's cell is aligned with the perfect one on the levels of the half of the atoms that lie furthest from the defect. The atoms described are any hydroxyl's O, the nearest metal to any H on metal and, where electrons are trapped, the nearby metal or pair of metals whose spheres gain most s electrons in r²SCAN. Beside an H, those must also match the metals that hold the electrons in our DFT code. If that leaves no O or no metal, the most changed one is added, which is that within 4 Å whose 1s level the defect moves most, up or down. In, Ga and Zn count as bonded to O within 2.65, 2.35 and 2.5 Å, and to H within 2.45, 2.2 and 2.25, and H to O within 1.3.", "film's_making": "The film is modelled by 8 cubic, periodic and stoichiometric cells of 168 atoms, with no surface and no hydrogen of their own. A learned potential cooled each from a melt, at 10 K/ps from 1,900 to 700 K, at no pressure. r²SCAN relaxed the cells to zero pressure, though a cube keeps a shear stress of about 1 GPa, and aged them: it put a vacancy (neutral, and +2) or a proton at each O, or a hydride beside each metal atom, relaxed, undid that and relaxed again, and kept any form that was over 0.04 eV lower with no O–O or metal–metal bond. A wider search can still find lower ones. A sputtered or ALD film isn't made so, and its structure may differ.", "known_errors": "An initial-state shift can have the wrong sign beside a defect: in our first 450 or so defects, r²SCAN's hole added 0.4 to 1.0 eV at a hydroxyl, and took 0.3 to 1.0 eV from a metal with trapped electrons, 0.2 ± 0.1 from a hydride's metal and 0.1 ± 0.2 from an O beside a vacancy. Beside a charged defect that was alone, with no free carriers, the shifts would be roughly 0.2 eV higher for each positive charge and lower for each negative one, which can be 100% of them, and that isn't added. The few drawn atoms leave the zero of the shifts with a hole unsure by about 0.04 eV, or 8% of a shift of 0.5 eV. In five defects' cells, a cutoff of 600 eV or four k-points moved r²SCAN's shifts by at most 0.01 eV, or 2% of their mean size. Between gases, such shifts were within about 5% of those of PySCF with all electrons, though each metal had only two or three gases. No larger cell was tried, and no second code has repeated a film.", "lab_check": "Against hydroxyls' measured O 1s shifts in eight crystalline hydroxides and oxyhydroxides, r²SCAN's were 14% (0.16 eV) off on average, mostly too small, which passes our bar of 25%. LAK's and HSE06's were 12% off. In amorphous InGaZnO₄, ZnGa₂O₄ and ZnAl₂O₄, seven separations of O 1s from a metal's line, less the same in that metal's own oxide, were 92% (0.23 eV) off in r²SCAN, which misses that bar, though the sources themselves scatter by 0.1 to 0.3 eV. The shifts of metal–metal bonds in GaSe and InSe had the right sign and were 33% too small, but are too few for a test. No shift at a vacancy or a hydride was checked.", "series": "XPS shifts: oxygen vacancies in amorphous InGaZnO₄", "cell": {"name": "cell 6, site 166", "atoms_with_no_defect": "In24 Ga24 Zn24 O96", "side_Å": 12.75, "film's_density_g/cm³": 5.84}, "charge": "+2", "metals_about_the_vacant_site_in_the_perfect_film": "In2GaZn", "atoms_within_4_Å_of_the_defect_or_described_below,_by_their_numbers_in_this_cell,_xyz_in_Å": "the vacant site: 0.00 0.00 0.00; Ga 24: 0.73 1.59 -1.31; O 108: 1.79 0.08 -1.56; Zn 67: 1.99 -1.29 -0.24; O 94: -0.89 2.19 -0.44; In 12: -1.31 -1.97 -0.49; O 117: -1.10 -1.68 1.56; O 129: 0.65 -2.36 -1.14; O 81: 1.65 -1.51 1.64; O 113: 1.06 1.22 2.46; O 73: -2.84 -0.52 -0.60; In 2: -0.73 0.01 2.95; O 79: 1.72 2.72 -0.18; Zn 57: 1.05 -1.30 -2.95; In 0: -2.85 1.74 -1.09; O 111: -2.15 1.36 2.43; Zn 63: 0.41 -2.93 2.01; O 107: 0.41 2.01 -3.04; Ga 46: 2.42 -0.16 2.82; Zn 56: -1.67 2.99 1.47; O 153: -1.61 -2.12 -2.65; Ga 29: 1.60 2.91 1.89; O 152: 3.63 0.56 1.45", "about_this_form": ["A wider search in r²SCAN has since found a lower form at this site and charge."], "atoms": [{"line": "O 1s of atom 108", "is": "the most changed O within 4 Å", "neighbours_(and_how_many_O_each_metal_has)": "Ga at 1.86 Å (4 O), Zn at 1.91 Å (4 O), Zn at 2.10 Å (5 O), Ga at 2.29 Å (5 O)", "from_the_defect_Å": 2.37, "in_the_perfect_film": "Zn at 1.94 Å (5 O), Ga at 1.95 Å (5 O), Ga at 2.02 Å (5 O), Zn at 2.08 Å (5 O)", "moved_from_there_Å": 0.32, "initial-state_shift_in_r²SCAN_eV": 0.3, "of_which_the_change_from_the_perfect_film_eV": 0.56, "shift_with_the_hole_eV": {"r²SCAN": 0.27, "LAK": 0.26, "HSE06": 0.26}}, {"line": "In 3d of atom 12", "is": "the most changed metal within 4 Å", "neighbours": "O at 2.09, 2.10, 2.11, 2.11 and 2.18 Å; nearest metal In at 3.05 Å", "from_the_defect_Å": 2.42, "in_the_perfect_film": "O at 2.13, 2.13, 2.14, 2.19, 2.20 and 2.21 Å; nearest metal In at 3.14 Å", "moved_from_there_Å": 0.23, "initial-state_shift_in_r²SCAN_eV": 0.06, "of_which_the_change_from_the_perfect_film_eV": 0.48, "shift_with_the_hole_eV": {"r²SCAN": 0.11, "LAK": 0.1, "HSE06": 0.13}}], "other_atoms_within_4_Å": {"columns": "the atom (and its neighbours), its distance from the defect in Å, its initial-state shift in r²SCAN, and the change in that from the perfect film, in eV", "rows": ["Ga 24 (4 O, was 5 O) 2.19 0.15 0.33", "Zn 67 (4 O, was 5 O) 2.38 -0.05 0.43", "O 94 (In2GaZn) 2.40 0.34 0.40", "O 117 (In2GaZn) 2.54 0.60 0.22", "O 129 (InGaZn2) 2.70 0.20 0.48", "O 81 (GaZn3, was InGaZn3) 2.77 0.15 -0.07", "O 113 (In2Ga2) 2.95 0.02 0.01", "O 73 (In3Ga) 2.95 0.04 0.14", "In 2 (5 O, was 6 O) 3.04 0.13 0.21", "O 79 (In2Ga2) 3.23 0.62 0.08", "Zn 57 (5 O) 3.39 -0.29 0.13", "In 0 (6 O) 3.52 0.24 -0.12", "O 111 (In2Zn) 3.52 -0.32 0.08", "Zn 63 (4 O) 3.58 0.17 0.02", "O 107 (InGaZn) 3.67 -0.58 -0.01", "Ga 46 (6 O) 3.72 -0.14 -0.16", "Zn 56 (5 O) 3.73 -0.08 0.12", "O 153 (In3Ga) 3.75 -0.14 0.04", "Ga 29 (5 O) 3.82 0.14 0.07", "O 152 (InGa2) 3.95 -0.09 -0.02"]}, "initial-state_shifts_in_r²SCAN_of_the_cell's_95_O": {"mean_change_from_the_perfect_film_of_the_12_within_4_Å_eV": 0.16, "greatest_eV": {"here": 0.79, "at_the_same_sites_in_the_perfect_film": 0.78}, "number_over_+0.8_eV": {"here": 0, "at_the_same_sites_in_the_perfect_film": 0}}, "rough_addition_to_the_shifts_beside_the_defect_if_it_were_alone,_with_no_background_or_free_carriers,_as_a_point_charge_in_the_film's_calculated_static_permittivity_eV": 0.4, "mean_seconds_for_one_hole_on_16_vCPUs,_with_the_last_two_starting_from_r²SCAN's_orbitals": {"the start in PBEsol": 228, "r²SCAN": 406, "LAK": 500, "HSE06": 2738}, "run_times": ["r²SCAN ground state, with core levels and field gradients, in VASP, 2 runs (167 to 168 atoms): 497 to 860 s each on 16 vCPUs (AMD EPYC, Intel Xeon).", "single points with a core hole in r²SCAN, then LAK, then HSE06, in VASP, 2 runs (167 atoms): 3,052 to 4,693 s each on 16 vCPUs (AMD EPYC).", "LAK ground state, with core levels and field gradients, in VASP (167 atoms): 875 s on 16 vCPUs (AMD EPYC).", "HSE06 ground state, with core levels and field gradients, in VASP (167 atoms): 3,155 s on 16 vCPUs (AMD EPYC)."]}